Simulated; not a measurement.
{"formula": "EuTiO3", "space_group": "Pm-3m", "property": "relaxed structure and ground state", "method": {"name": "B3LYP", "program": "our DFT code", "in_general": "The crystal is relaxed with density functional theory in our DFT code, a plane-wave PAW code, using B3LYP, a hybrid functional that was fitted to molecules, with a fifth of exact exchange, with spin. DFT starts from a learned potential's guess (PET-MAD or PET-OMat) where that lies near the starting structure, and from the starting structure too where the guess goes far. A few collinear magnetic orders are tried wherever a moment survives, and the relaxation keeps the starting symmetry unless such an order lowers it. All this is at 0 K, for perfectly ordered crystals, without zero-point energy, spin–orbit coupling, a Hubbard U or long-range dispersion forces. Here r²SCAN relaxes each crystal first and searches its magnetic orders. B3LYP then relaxes it again on a coarser k-mesh, and its energy is corrected to the usual mesh by the change that r²SCAN shows between the two. In HSE06, where we tested it, that leaves an error of about 2 meV per atom in an insulator, and up to 20 in a metal. Where both functionals give a crystal no moments and a gap of over 0.15 eV, and r²SCAN shows that the coarser mesh displaces its structure, that is corrected in the same way.", "caveats": ["With divalent europium a hybrid's gap can depend on the code. In HSE06, on the same structures of 18 such crystals, VASP's gap was 6 to about 75% narrower than that of our DFT code, with a median of 13%. The difference was mostly about 0.2 eV, so it matters most in narrow gaps. Our DFT code is probably nearer to HSE06's own result, since its all-electron and PAW gaps agreed within 3% in three such crystals, though no independent code has confirmed that."]}, "notes": ["Eu's 4f electrons are in the valence. Functionals often place such levels poorly, and we haven't tested B3LYP on them."], "caution": "Some of these results are doubtful; see the notes after them.", "structure": {"cell": {"a": 3.929}, "sites": [["Eu", "1a", 0, 0, 0], ["Ti", "1b", 0.5, 0.5, 0.5], ["O", "3c", 0, 0.5, 0.5]], "relaxed_in": "B3LYP", "starting_structure": "a measured one from the Crystallography Open Database", "before_relaxation": {"space_group": "Pm-3m", "cell": {"a": 3.905}, "sites": [["Eu", "1a", 0, 0, 0], ["Ti", "1b", 0.5, 0.5, 0.5], ["O", "3c", 0, 0.5, 0.5]]}}, "values": {"volume_Å3_per_atom": 12.13, "density_g_per_cm3": 6.79, "band_gap_eV": 0.83, "least_direct_gap_eV": 0.83, "magnetic_order": "antiferromagnetic", "net_spin_moment_μB_per_formula_unit": 0.0, "largest_atomic_spin_moment_μB": 6.79}, "measured": ["Measured at an unlisted temperature: a = 3.905 Å (Brous et al., Acta Crystallographica 6, 67, 1953; COD 2310755). The relaxed volume is 1.9% larger."], "notes_on_the_results": {"notes": ["Relaxed EuTiO₃: space group Pm-3m, 5 atoms in the primitive cell, 12.13 Å³ per atom, 6.79 g/cm³", "Neighbours: Eu has 12 O at 2.78 Å [EuO₁₂ cuboctahedron]. Ti has 6 O at 1.96 Å [TiO₆ octahedron]. O has 2 Ti at 1.96 Å (180° apart) and 4 Eu at 2.78 Å. The shortest Eu–Ti distance is 3.40 Å, Eu–Eu 3.93 Å and Ti–Ti 3.93 Å.", "Formation energy: −3.395 eV per atom, from distorted bcc Eu (space group Cmme, antiferromagnetic in the lowest state that our search found in B3LYP), hcp Ti (space group P6_3/mmc) and O₂ molecules.", "Magnetism: antiferromagnetic, with no net moment. Spins are opposed in all of the Eu–Eu pairs at 3.93 Å and in none at 5.56 Å. The spins form alternating (111) layers, 2.3 Å apart. The pairs that O bridges at over 140° are Eu–O–Eu at 5.56 Å (180°), all parallel. The moments within atomic spheres, whose radii are about 0.4 of each atom's shortest bond and so grow with it, are Eu ±6.79 μB. r²SCAN searched the magnetic orders from 16 collinear starts, and its best with opposed spins was then relaxed in B3LYP, as were parallel spins. In B3LYP it lies 2.1 meV per Eu below them. In r²SCAN itself, the best order with opposed spins lies 3.8 meV per Eu below parallel spins.", "B3LYP began from r²SCAN's result, and ran on a coarser k-mesh. r²SCAN makes this crystal a metal, unlike B3LYP, so it can't correct the energy for that mesh, which may leave it off by a few meV per atom.", "r²SCAN had relaxed the crystal to 11.86 Å³ per atom.", "Band gap (B3LYP): 0.83 eV, direct. That is in the zone of the magnetic cell, which is twice as large as the crystal's primitive cell and folds its bands. On this structure r²SCAN has no gap."]}, "run_times": {"this_calculation": ["Our DFT code, r²SCAN single point, 30 runs (spin-polarised): from 4 s (5 atoms, 256 k-points, light settings) to 23 s (20 atoms, 108 k-points, light settings) on 4 vCPUs, summing to 4.6 min.", "Our DFT code, r²SCAN relaxation (5 atoms, 686 k-points, spin-polarised, 5 steps): 9 s on 4 vCPUs (Intel Xeon).", "Our DFT code, r²SCAN+U single point, 9 runs (spin-polarised): from 3 s (5 atoms, 128 k-points) to 16 s (20 atoms, 64 k-points, light settings) on 4 vCPUs, summing to 73 s.", "Our DFT code, r²SCAN+U single point (20 atoms, 216 k-points, spin-polarised): 13 s on 16 vCPUs (AMD EPYC).", "Our DFT code, B3LYP single point, 3 runs (spin-polarised): from 10 s (5 atoms, 256 k-points) to 24 s (10 atoms, 5×5×5 k-mesh) on 16 vCPUs (AMD EPYC), summing to 55 s.", "Our DFT code, PBEsol+U single point, 3 runs (spin-polarised): from 3 s to 13 s (both of those: 10 atoms, 3×3×3 k-mesh) on 4 vCPUs (Intel Xeon), summing to 19 s.", "Our DFT code, B3LYP single point, 3 runs (spin-polarised): from 19 s (10 atoms, 5×5×5 k-mesh) to 67 s (10 atoms, 128 k-points) on 16 vCPUs, summing to 2.3 min.", "Our DFT code, B3LYP relaxation, 2 runs (spin-polarised, 5 steps): 35 s (5 atoms, 256 k-points) and 71 s (10 atoms, 128 k-points) on 16 vCPUs (AMD EPYC).", "Our DFT code, r²SCAN single point with band energies, 2 runs (10 atoms, 9×9×9 k-mesh, spin-polarised): 11 s (bands at 72 k-points) and 11 s (bands at 199 k-points) on 16 vCPUs (AMD EPYC).", "Our DFT code, r²SCAN single point with band energies (10 atoms, 9×9×9 k-mesh, bands at 5 k-points, spin-polarised): 24 s on 4 vCPUs (Intel Xeon).", "Our DFT code, B3LYP single point with band energies, 2 runs (10 atoms, 5×5×5 k-mesh, spin-polarised): 29 s (bands at 2 k-points) and 33 s (bands at 1 k-point) on 16 vCPUs (AMD EPYC).", "Together these used 2.2 vCPU-hours."]}}